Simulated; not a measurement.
{"formula": "RbNTeO3F4", "space_group": "P-1", "property": "band gap under pressure", "method": {"name": "r²SCAN, from cells of slightly less and more volume with the shape and atoms relaxed, at 0 K", "program": "dft", "known_error": "In our tests of r²SCAN on nine mostly stiff crystals without moments, the gap's dE/d ln V was on average 1.0 eV from the measured one and its dE/dP 7 meV per GPa, though a soft crystal's error per GPa can be many times that."}, "notes": ["The slopes leave out spin–orbit coupling, which can change them.", "The remaining notes are on the crystal's structure and ground state.", "The gap in r²SCAN is typically 20 to 30% too narrow, by our tests."], "caution": "Some of these results are doubtful; see the notes after them.", "values": {"gap_slope_with_pressure_meV_per_GPa": null, "gap_slope_with_log_volume_eV": null, "least_direct_gap_slope_with_log_volume_eV": null, "hydrostatic_bulk_modulus_GPa": null}, "structure": {"cell": {"a": 8.411, "b": 8.423, "c": 10.236, "alpha": 71.09, "beta": 87.84, "gamma": 66.84}, "sites": [["Rb", "2i", 0.109, 0.2842, 0.3611], ["Rb", "2i", 0.363, 0.7628, 0.7369], ["N", "2i", -0.0012, 0.8129, 0.9841], ["N", "2i", 0.4987, 0.1696, 0.6356], ["Te", "2i", 0.1843, 0.7474, 0.3316], ["Te", "2i", 0.3249, 0.2759, 0.956], ["O", "2i", 0.0111, 0.7219, 0.1092], ["O", "2i", 0.1047, 0.8747, 0.9328], ["O", "2i", 0.135, 0.1558, 0.0942], ["O", "2i", 0.384, 0.1275, 0.6071], ["O", "2i", 0.3459, 0.9081, 0.3936], ["O", "2i", 0.4732, 0.2872, 0.6923], ["F", "2i", -0.0099, 0.3479, 0.6226], ["F", "2i", 0.0037, 0.9519, 0.3788], ["F", "2i", 0.1711, 0.5345, 0.8505], ["F", "2i", 0.2452, 0.6513, 0.5253], ["F", "2i", 0.2798, 0.3728, 0.1028], ["F", "2i", 0.3278, 0.4876, 0.3496], ["F", "2i", 0.4972, 0.6328, 0.0731], ["F", "2i", 0.5008, 0.0709, 0.104]], "relaxed_in": "r²SCAN", "starting_structure": "a calculated one from the Materials Project"}, "ground_state": {"method": "r²SCAN", "program": "dft", "energy_above_hull_meV_per_atom": 0, "band_gap_eV": 4.07, "band_gap_with_spin_orbit_eV": 4.05, "magnetic_order": "none"}, "notes_on_the_results": {"notes": ["Under pressure the cell has a strain that costs next to nothing, so no slope is given.", "Its elastic constants didn't settle whether the structure is mechanically stable, and these results are for it with its symmetry kept."]}, "run_times": {"this_property": ["r²SCAN relaxation in a fixed cell, 7 runs (40 atoms, 80 k-points): from 61 s (7 steps) to 3.7 min (11 steps) on 16 vCPUs, summing to 18 min."]}}